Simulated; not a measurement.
{"formula": "Zr5Sn3P", "space_group": "P6_3/mcm", "property": "phonon spectrum", "method": {"name": "harmonic phonons by finite displacements in r²SCAN", "program": "The DFT code for the forces and phonopy 4.13 for the interpolation, with our own scripts for the force constants and sums", "known_error": "In our tests on crystals that r²SCAN makes metals without moments, the entropy at 298 K was typically 2% from the measured one and at worst 13% too low (13 crystals), the highest optical frequency at Γ, without any longitudinal shift, typically 4% and at worst 14% (14), and the zone's boundary wasn't tested."}, "notes": ["The force constants are from frozen waves at 4 distinct wavevectors, on a superlattice that is at least 11 Å across.", "The electrons are smeared by 0.15 eV, which weakens any anomaly that comes from the Fermi surface.", "The sums over the modes are given whether or not the crystal survives to each temperature, and leave out anharmonicity, thermal expansion and the electrons' part.", "The k-points can move a metal's low modes far: in our tests a denser mesh raised one by half in one metal, and made a large imaginary one real in another.", "An instability that the Fermi surface causes between the calculated wavevectors could be missed, as could a weak one to a uniform strain.", "The Debye temperature is that of a Debye spectrum with the same mean frequency, and can lie far from the usual one, which rests on the sound waves.", "The dispersion's lines are in the reciprocal axes of the conventional cell, and run from Γ up to the wave that doubles the primitive cell. A point with * is interpolated, which is least sure for the lowest branches, and can make a real mode imaginary.", "The values leave out spin–orbit coupling."], "structure": {"cell": {"a": 8.602, "c": 5.95}, "sites": [["Zr", "4d", "1/3", "2/3", 0], ["Zr", "6g", 0.25, 0, 0.25], ["Sn", "6g", 0.6004, 0, 0.25], ["P", "2b", 0, 0, 0]], "relaxed_in": "r²SCAN", "starting_structure": "a calculated one from the Materials Project"}, "values": {"has_imaginary_modes": false, "highest_frequency_cm-1": 382, "optical_frequencies_at_gamma_cm-1": [84, 84, 88, 88, 101, 101, 102, 102, 109, 113, 114, 122, 126, 130, 130, 137, 137, 137, 140, 140, 140, 147, 147, 153, 167, 167, 169, 171, 178, 180, 180, 183, 185, 185, 186, 186, 193, 193, 197, 197, 204, 208, 208, 245, 251, 290, 292, 292, 345, 345, 380], "frequencies_at_zone_boundary_cm-1": {"M": [64, 64, 68, 71, 78, 91, 93, 99, 99, 102, 102, 104, 108, 112, 118, 126, 126, 128, 132, 133, 138, 141, 143, 146, 147, 149, 155, 159, 165, 166, 167, 172, 175, 176, 180, 183, 184, 184, 190, 195, 198, 198, 199, 205, 209, 211, 249, 250, 289, 296, 303, 346, 347, 382], "L": [82, 82, 88, 88, 88, 88, 103, 103, 103, 103, 105, 105, 106, 106, 117, 117, 119, 119, 128, 128, 129, 129, 142, 142, 156, 156, 162, 162, 163, 163, 170, 170, 179, 179, 181, 181, 188, 188, 188, 188, 195, 195, 204, 204, 210, 210, 211, 211, 326, 326, 328, 328, 345, 345], "A": [82, 82, 82, 82, 92, 92, 92, 92, 96, 96, 108, 108, 113, 113, 118, 118, 118, 118, 126, 126, 126, 126, 133, 133, 150, 150, 150, 150, 165, 165, 176, 176, 176, 176, 186, 186, 193, 193, 193, 193, 194, 194, 204, 204, 204, 204, 209, 209, 327, 327, 327, 327, 346, 346]}, "dispersion_cm-1": {"(ζ, 0, 0)": {"ζ = 0": [0, 0, 0, 84, 84, 88, 88, 101, 101, 102, 102, 109, 113, 114, 122, 126, 130, 130, 137, 137, 137, 140, 140, 140, 147, 147, 153, 167, 167, 169, 171, 178, 180, 180, 183, 185, 185, 186, 186, 193, 193, 197, 197, 204, 208, 208, 245, 251, 290, 292, 292, 345, 345, 380], "ζ = 1/4*": [35, 36, 61, 80, 84, 87, 91, 93, 96, 97, 105, 110, 113, 115, 119, 123, 126, 128, 131, 138, 140, 141, 142, 147, 151, 152, 155, 159, 162, 166, 171, 174, 178, 180, 181, 182, 183, 186, 189, 192, 197, 198, 198, 203, 209, 210, 247, 250, 290, 294, 297, 345, 346, 381], "ζ = 1/2": [64, 64, 68, 71, 78, 91, 93, 99, 99, 102, 102, 104, 108, 112, 118, 126, 126, 128, 132, 133, 138, 141, 143, 146, 147, 149, 155, 159, 165, 166, 167, 172, 175, 176, 180, 183, 184, 184, 190, 195, 198, 198, 199, 205, 209, 211, 249, 250, 289, 296, 303, 346, 347, 382]}, "(ζ, ζ, 0)": {"ζ = 0": [0, 0, 0, 84, 84, 88, 88, 101, 101, 102, 102, 109, 113, 114, 122, 126, 130, 130, 137, 137, 137, 140, 140, 140, 147, 147, 153, 167, 167, 169, 171, 178, 180, 180, 183, 185, 185, 186, 186, 193, 193, 197, 197, 204, 208, 208, 245, 251, 290, 292, 292, 345, 345, 380], "ζ = 1/3*": [62, 71, 71, 75, 89, 89, 90, 95, 95, 97, 97, 112, 118, 118, 119, 122, 122, 124, 134, 136, 136, 139, 139, 148, 148, 151, 151, 153, 162, 166, 168, 168, 172, 181, 181, 181, 184, 191, 191, 196, 196, 198, 202, 204, 204, 214, 250, 250, 292, 299, 299, 347, 347, 382], "ζ = 1/2": [64, 64, 68, 71, 78, 91, 93, 99, 99, 102, 102, 104, 108, 112, 118, 126, 126, 128, 132, 133, 138, 141, 143, 146, 147, 149, 155, 159, 165, 166, 167, 172, 175, 176, 180, 183, 184, 184, 190, 195, 198, 198, 199, 205, 209, 211, 249, 250, 289, 296, 303, 346, 347, 382]}, "(0, 0, ζ)": {"ζ = 0": [0, 0, 0, 84, 84, 88, 88, 101, 101, 102, 102, 109, 113, 114, 122, 126, 130, 130, 137, 137, 137, 140, 140, 140, 147, 147, 153, 167, 167, 169, 171, 178, 180, 180, 183, 185, 185, 186, 186, 193, 193, 197, 197, 204, 208, 208, 245, 251, 290, 292, 292, 345, 345, 380], "ζ = 1/4*": [45, 45, 66, 84, 84, 93, 93, 100, 100, 104, 106, 110, 110, 111, 115, 119, 122, 122, 130, 130, 136, 138, 138, 148, 148, 149, 151, 160, 160, 161, 172, 172, 176, 182, 183, 183, 190, 192, 192, 195, 195, 196, 196, 199, 208, 208, 228, 236, 304, 304, 310, 341, 341, 372], "ζ = 1/2": [82, 82, 82, 82, 92, 92, 92, 92, 96, 96, 108, 108, 113, 113, 118, 118, 118, 118, 126, 126, 126, 126, 133, 133, 150, 150, 150, 150, 165, 165, 176, 176, 176, 176, 186, 186, 193, 193, 193, 193, 194, 194, 204, 204, 204, 204, 209, 209, 327, 327, 327, 327, 346, 346]}}, "density_of_states": {"bin_width_cm-1": 20, "percent_of_modes": [0, 0, 1, 3, 12, 12, 13, 9, 13, 15, 7, 1, 1, 0, 1, 3, 3, 3, 1, 0]}, "mean_frequency_cm-1": 167, "mean_frequency_by_element_cm-1": {"Zr": 160, "Sn": 135, "P": 298}, "debye_temperature_of_the_mean_frequency_K": 320, "widest_gap_cm-1": 38, "branch_groups": [{"branches": 48, "range_cm-1": [0, 251], "kinetic_energy_percent": {"Zr": 61, "Sn": 37}}, {"branches": 6, "range_cm-1": [289, 382], "kinetic_energy_percent": {"P": 85, "Zr": 15}}], "zero_point_energy_meV_per_atom": 31.0, "vibrational_free_energy_meV_per_atom": {"50 K": 31, "100 K": 27, "200 K": 8, "298 K": -21, "600 K": -155, "1000 K": -391}, "vibrational_entropy_J_per_K_mol_atoms": {"50 K": 2.9, "100 K": 10.9, "200 K": 24.3, "298 K": 33.3, "600 K": 50.2, "1000 K": 62.8}, "isochoric_heat_capacity_J_per_K_mol_atoms": {"50 K": 7.0, "100 K": 16.0, "200 K": 21.9, "298 K": 23.5, "600 K": 24.6, "1000 K": 24.8}, "isochoric_specific_heat_at_298_K_J_per_g_K": 0.25, "mean_on_site_force_constant_N_per_m": {"Zr": 151, "Sn": 142, "P": 174}, "rms_displacement_along_one_axis_at_298_K_Å": {"Zr": 0.069, "Sn": 0.071, "P": 0.073}, "rms_displacement_along_one_axis_at_0_K_Å": {"Zr": 0.036, "Sn": 0.035, "P": 0.046}, "rms_displacement_by_axis_at_298_K_Å": {"Zr": {"c": 0.072, "perpendicular to c": 0.068}, "Sn": {"c": 0.081, "perpendicular to c": 0.066}, "P": {"c": 0.072, "perpendicular to c": 0.074}}}, "ground_state": {"method": "r²SCAN", "program": "dft", "energy_above_hull_meV_per_atom": 0, "magnetic_order": "none"}, "notes_on_the_results": {"notes": ["The zone's boundary is listed only where a wave doubles the cell. The softest mode there has 61% of its kinetic energy on Sn and 39% on Zr, and moves the atoms mostly along c. Sn moves furthest."]}, "run_times": {"this_property": ["r²SCAN single point, 30 runs: from 23 s (18 atoms, 360 k-points) to 6.9 min (36 atoms, 180 k-points) on 16 vCPUs (Intel Xeon), summing to 1.9 h.", "phonopy, phonon spectrum and thermal properties from given force constants (18 atoms): 2 s on 4 vCPUs (AMD EPYC).", "phonopy, phonon density of states from given force constants (18 atoms): 3 s on 4 vCPUs (AMD EPYC).", "phonopy, phonon dispersion from given force constants (18 atoms): 2 s on 4 vCPUs (AMD EPYC).", "Together these used 30 vCPU-hours."]}}